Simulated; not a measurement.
{"material": "amorphous SiO₂/largely crystalline HfO₂ with an oxide layer of Ra", "family": "dipole layers between amorphous silica and largely crystalline hafnia", "design": {"dopant": "Ra", "codopant": null, "share": 50}, "added_cations_1e14_per_cm2": {"Ra": 7.26}, "method": "Learned potentials made this structure. NEP89 quenched the two films, and PET-MAD relaxed them, and then, with every mass set to 25 u, melted the middle of the stack at 5000 K, held it at 3200 K for 4.5 ps, cooled it to 1400 K in 9 ps and then to 100 K, and relaxed it. r²SCAN at 500 eV (PAW, Γ point, dipole correction) then relaxed it for up to 12 steps, towards 0.12 eV/Å. Atoms tagged 0 stayed where the potentials put them, and those tagged 2 moved as one body. The undoped stacks' and crystalline oxides' values were calculated beforehand in the DFT code, with the same PAW files. A threshold shift is the vacuum step of a blank, which is the same stack with a layer of HfO₂, less this stack's.", "check_against_measurements": "This method missed its check: for six elements, differences between mean shifts were 0.32 V off, where 0.25 was allowed and predicting no change gives 0.44. That supports a large change's direction, and not its size. The other quantities are unchecked. No measured shift was compared for Ra.", "limits": "There is no silicon channel, gate metal or fixed charge, and the layer was put at the interface by hand. The potentials have no explicit long-range electrostatics. PET-MAD's energies favour large dipoles more than r²SCAN's do, so it probably exaggerates differences between layers. The slab's free faces can set its gap. The melt's height is fixed by an assumed volume for each oxide, which the added thickness mostly repeats.", "note": "This is one small glass. Its step scatters from glass to glass by 0.6 to 1.2 V, depending on the layer, so only the mean of many is a prediction. A state's shares are as the DFT code divides it among the atoms, and another division would give other shares.", "zero_of_the_shifts": "The blank only adds HfO₂ to HfO₂, which should shift nothing, yet its vacuum step lies 0.26 ± 0.05 V from that of the stack with no layer, for an unknown cause. So the zero of these shifts is unsure by about that much, and those from the blank were mostly more negative than the measured ones.", "threshold_shift_of_all_cells_V": {"mean": -1.057, "standard_error": 0.083, "cells": 127, "mean_from_the_stack_with_no_layer": -0.793}, "r2SCAN": {"vacuum_step_hafnia_less_silica_eV": -0.279, "slab_gap_eV": 3.779, "highest_filled_state_shares": {"Si": 0.0, "O": 0.94, "Hf": 0.02, "Ra": 0.03}, "lowest_empty_state_shares": {"Si": 0.02, "O": 0.57, "Hf": 0.24, "Ra": 0.17}, "threshold_shift_V": -1.194, "largest_force_left_eV_per_angstrom": 0.112, "dopants": {"Ra": {"effective_coordination_number": 5.7, "oxygen_bond_angstrom": 2.798, "share_of_its_oxygens_on_Si": 0.41, "share_of_its_oxygens_on_Hf": 0.62}}, "Si_O_Si_bridges": 45, "oxygens_on_one_Si": 6, "O_O_bonds": 0}, "structure_from_the_learned_potentials": {"cell_angstrom": [10.5, 10.5, 30.0], "elements": "Si Si O O O O O Si O O Si O O O Si O O O Si O O Si Si O O O O Si O O O O Si O Si O Si O Si O O O O O Si O Si Si Si O O Si Si O O O O O O Si O O O O O Si O Si Si O Si O O O O Hf O Hf Hf Hf O O O O O O Hf Hf Hf O O O Hf Hf Hf O O O O O Hf O O O O Hf Hf O O Hf O Hf O O O Hf Hf O O O Hf Hf O O Hf O Hf Hf O Hf O Hf O O O O O O O O O O O O O Ra Ra O O O Ra O Ra O Ra Ra Ra O O Ra", "tags": "0001110101000000110010010001101100011110110111111000000001011011000101102221221221121121121221121121222211112222121212121211112221221111111122221111111111111111", "positions_angstrom": [[7.484, 8.54, 6.189], [7.099, 0.85, 6.177], [1.597, 6.34, 5.846], [5.182, 2.332, 9.581], [8.742, 2.629, 13.79], [5.663, 1.127, 11.793], [4.735, 9.194, 8.855], [1.724, 0.383, 12.384], [6.748, 2.186, 5.311], [8.948, 0.753, 11.822], [2.865, 2.581, 6.314], [6.34, 3.605, 7.422], [8.898, 7.745, 6.236], [1.711, 3.65, 5.877], [1.023, 4.974, 6.488], [5.766, 0.5, 7.077], [3.125, 6.897, 12.351], [9.22, 6.82, 13.492], [5.43, 6.338, 5.952], [4.28, 2.982, 5.674], [7.571, 2.656, 10.613], [6.027, 9.98, 8.328], [9.657, 0.68, 8.008], [10.121, 3.025, 11.563], [5.428, 6.012, 7.568], [2.886, 7.628, 7.803], [1.308, 4.886, 8.09], [4.909, 3.827, 10.128], [1.409, 6.211, 10.298], [9.919, 5.189, 6.296], [6.699, 0.188, 9.618], [0.644, 1.343, 13.238], [6.574, 5.019, 8.204], [10.076, 2.051, 8.802], [5.82, 3.424, 5.881], [9.8, 4.556, 9.509], [6.446, 1.608, 10.378], [4.285, 2.037, 13.902], [2.1, 7.356, 11.23], [6.456, 7.503, 5.523], [1.521, 3.187, 10.0], [9.439, 6.527, 10.856], [7.07, 8.876, 7.737], [2.939, 1.352, 11.78], [9.642, 1.922, 12.714], [6.17, 4.846, 9.784], [9.708, 7.491, 12.155], [4.367, 1.971, 12.345], [9.692, 10.161, 10.89], [3.097, 2.569, 7.913], [2.08, 8.963, 5.717], [1.762, 10.338, 6.548], [2.645, 7.499, 6.199], [8.332, 1.097, 7.197], [2.472, 10.2, 7.991], [7.482, 9.965, 5.377], [10.321, 6.966, 8.247], [2.67, 8.535, 10.242], [4.007, 6.961, 5.509], [10.428, 6.056, 9.63], [2.407, 9.735, 13.256], [2.395, 1.121, 5.793], [9.47, 10.146, 9.273], [3.641, 4.565, 9.466], [0.201, 0.15, 6.877], [9.241, 6.435, 7.126], [7.943, 5.784, 7.817], [10.385, 3.12, 9.96], [3.154, 8.936, 8.725], [0.837, 7.752, 12.27], [2.394, 3.794, 8.803], [5.884, 4.93, 5.225], [5.661, 4.245, 22.759], [5.663, 7.746, 22.752], [8.189, 0.752, 22.953], [3.251, 6.833, 18.789], [8.186, 7.75, 22.95], [4.404, 0.745, 24.336], [7.686, 0.64, 20.184], [9.654, 4.248, 24.348], [2.934, 7.742, 22.943], [7.431, 4.293, 18.865], [7.327, 5.848, 21.149], [0.414, 0.758, 22.755], [1.929, 2.661, 21.108], [4.832, 0.214, 16.412], [4.406, 4.243, 24.342], [1.086, 4.383, 20.228], [5.718, 9.284, 17.326], [5.694, 2.497, 24.716], [1.87, 6.077, 21.076], [0.41, 4.246, 22.765], [9.655, 7.749, 24.337], [0.483, 7.66, 20.576], [2.057, 7.748, 14.316], [3.255, 2.491, 24.771], [1.413, 9.524, 21.11], [1.478, 7.765, 18.904], [0.446, 9.5, 24.699], [10.066, 2.955, 20.143], [1.823, 9.496, 23.232], [0.412, 7.744, 22.754], [2.938, 0.748, 22.946], [3.256, 9.493, 24.757], [7.267, 2.468, 21.013], [5.388, 6.57, 15.098], [8.46, 4.204, 20.509], [6.13, 6.681, 13.328], [8.505, 6.004, 24.77], [9.658, 0.749, 24.34], [5.665, 0.756, 22.757], [1.819, 2.496, 23.245], [4.229, 6.388, 17.117], [5.694, 9.496, 24.704], [9.97, 5.58, 20.187], [7.071, 5.998, 23.241], [0.722, 1.0, 20.455], [8.186, 4.249, 22.962], [4.758, 3.855, 17.644], [3.256, 5.998, 24.768], [7.343, 7.659, 20.353], [7.073, 9.5, 23.24], [2.198, 4.888, 18.579], [4.764, 5.963, 19.738], [3.05, 4.596, 16.501], [4.177, 8.643, 18.469], [4.403, 7.743, 24.331], [1.818, 5.993, 23.244], [8.507, 9.499, 24.768], [6.014, 5.446, 18.017], [0.445, 6.0, 24.716], [7.07, 2.499, 23.247], [2.064, 0.844, 19.1], [9.046, 8.854, 11.598], [6.926, 9.519, 21.096], [9.505, 0.352, 19.718], [1.847, 5.938, 15.271], [6.789, 7.43, 18.502], [6.654, 0.141, 18.6], [6.541, 8.258, 15.861], [8.507, 2.498, 24.775], [5.694, 5.997, 24.708], [0.446, 2.495, 24.718], [2.935, 4.244, 22.959], [0.793, 10.366, 11.132], [6.056, 2.45, 15.693], [3.987, 10.107, 20.469], [9.159, 8.111, 20.012], [4.349, 4.796, 14.95], [2.202, 3.024, 15.832], [2.059, 4.074, 13.343], [3.925, 8.005, 14.844], [4.534, 3.503, 20.442], [0.838, 8.684, 15.461], [7.628, 4.749, 12.392], [5.197, 8.936, 12.591], [9.191, 7.225, 16.154], [4.591, 3.55, 11.727], [6.805, 5.498, 16.2], [2.178, 0.406, 16.385]]}, "structure_after_r2SCAN": {"cell_angstrom": [10.5, 10.5, 30.0], "elements": "Si Si O O O O O Si O O Si O O O Si O O O Si O O Si Si O O O O Si O O O O Si O Si O Si O Si O O O O O Si O Si Si Si O O Si Si O O O O O O Si O O O O O Si O Si Si O Si O O O O Hf O Hf Hf Hf O O O O O O Hf Hf Hf O O O Hf Hf Hf O O O O O Hf O O O O Hf Hf O O Hf O Hf O O O Hf Hf O O O Hf Hf O O Hf O Hf Hf O Hf O Hf O O O O O O O O O O O O O Ra Ra O O O Ra O Ra O Ra Ra Ra O O Ra", "tags": "0001110101000000110010010001101100011110110111111000000001011011000101102221221221121121121221121121222211112222121212121211112221221111111122221111111111111111", "positions_angstrom": [[7.484, 8.54, 6.189], [7.099, 0.85, 6.177], [1.597, 6.34, 5.846], [5.24, 2.386, 9.583], [8.896, 2.639, 13.849], [5.825, 1.257, 11.8], [4.735, 9.194, 8.855], [1.886, 0.54, 12.244], [6.748, 2.186, 5.311], [9.099, 0.856, 11.807], [2.865, 2.581, 6.314], [6.34, 3.605, 7.422], [8.898, 7.745, 6.236], [1.711, 3.65, 5.877], [1.023, 4.974, 6.488], [5.766, 0.5, 7.077], [3.259, 6.883, 12.228], [9.397, 6.858, 13.5], [5.43, 6.338, 5.952], [4.28, 2.982, 5.674], [7.725, 2.666, 10.403], [6.027, 9.98, 8.328], [9.657, 0.68, 8.008], [10.125, 3.165, 11.587], [5.428, 6.012, 7.568], [2.886, 7.628, 7.803], [1.308, 4.886, 8.09], [4.94, 3.87, 10.136], [1.446, 6.218, 10.261], [9.919, 5.189, 6.296], [6.679, 0.194, 9.615], [0.837, 1.47, 13.158], [6.574, 5.019, 8.204], [10.076, 2.051, 8.802], [5.82, 3.424, 5.881], [9.789, 4.594, 9.489], [6.537, 1.667, 10.334], [4.386, 2.145, 13.9], [2.158, 7.344, 11.196], [6.456, 7.503, 5.523], [1.478, 3.183, 9.987], [9.5, 6.61, 10.856], [7.07, 8.876, 7.737], [3.097, 1.525, 11.676], [9.797, 2.007, 12.729], [6.187, 4.893, 9.778], [9.831, 7.553, 12.169], [4.505, 2.069, 12.347], [9.818, 10.25, 10.88], [3.097, 2.569, 7.913], [2.08, 8.963, 5.717], [1.762, 10.338, 6.548], [2.645, 7.499, 6.199], [8.332, 1.097, 7.197], [2.472, 10.2, 7.991], [7.482, 9.965, 5.377], [10.321, 6.966, 8.247], [2.678, 8.556, 10.219], [4.007, 6.961, 5.509], [10.446, 6.074, 9.641], [2.619, 9.849, 12.99], [2.395, 1.121, 5.793], [9.492, 10.148, 9.269], [3.641, 4.551, 9.468], [0.201, 0.15, 6.877], [9.241, 6.435, 7.126], [7.943, 5.784, 7.817], [10.327, 3.144, 9.97], [3.154, 8.936, 8.725], [0.965, 7.813, 12.235], [2.379, 3.782, 8.824], [5.884, 4.93, 5.225], [6.418, 4.811, 22.53], [6.42, 8.312, 22.524], [8.945, 1.318, 22.725], [3.939, 7.311, 18.761], [8.942, 8.316, 22.722], [5.161, 1.311, 24.108], [8.36, 1.181, 19.927], [10.411, 4.814, 24.12], [3.691, 8.308, 22.715], [8.155, 4.864, 18.609], [8.061, 6.416, 20.935], [1.171, 1.324, 22.526], [2.661, 3.159, 20.91], [5.265, 0.609, 16.532], [5.163, 4.81, 24.113], [1.769, 4.908, 20.137], [6.311, 9.683, 17.226], [6.451, 3.064, 24.488], [2.619, 6.668, 20.866], [1.167, 4.812, 22.537], [10.411, 8.315, 24.108], [1.149, 8.224, 20.333], [2.395, 7.995, 14.231], [4.012, 3.057, 24.542], [2.131, 10.089, 20.884], [2.147, 8.259, 18.693], [1.203, 10.066, 24.471], [10.751, 3.504, 19.973], [2.58, 10.062, 23.003], [1.169, 8.31, 22.526], [3.695, 1.315, 22.717], [4.012, 10.06, 24.529], [7.967, 3.028, 20.78], [5.825, 7.006, 14.897], [9.136, 4.77, 20.259], [6.409, 6.968, 13.068], [9.262, 6.57, 24.541], [10.415, 1.316, 24.111], [6.422, 1.322, 22.528], [2.576, 3.062, 23.016], [4.782, 6.887, 17.007], [6.451, 10.063, 24.475], [10.682, 6.134, 20.054], [7.827, 6.564, 23.013], [1.37, 1.545, 20.218], [8.943, 4.815, 22.734], [5.381, 4.318, 17.55], [4.013, 6.564, 24.539], [7.947, 8.198, 20.099], [7.83, 10.066, 23.012], [2.881, 5.352, 18.522], [5.542, 6.436, 19.583], [3.564, 5.034, 16.441], [4.985, 9.043, 18.63], [5.16, 8.309, 24.103], [2.575, 6.559, 23.016], [9.264, 10.065, 24.54], [6.632, 5.895, 17.783], [1.202, 6.566, 24.487], [7.827, 3.066, 23.018], [2.596, 1.404, 18.8], [9.229, 8.946, 11.627], [7.649, 10.082, 20.876], [10.163, 0.876, 19.491], [2.251, 6.25, 15.256], [7.523, 7.894, 18.226], [7.378, 0.618, 18.345], [6.92, 8.689, 15.65], [9.264, 3.064, 24.547], [6.451, 6.563, 24.48], [1.203, 3.061, 24.49], [3.692, 4.811, 22.73], [0.92, 10.537, 11.003], [6.419, 2.778, 15.575], [4.661, 10.962, 20.151], [9.788, 8.616, 19.814], [4.811, 5.169, 14.857], [2.668, 3.457, 15.889], [2.372, 4.282, 13.405], [4.281, 8.336, 14.586], [5.246, 4.038, 20.267], [1.224, 8.996, 15.333], [7.761, 4.832, 12.392], [5.254, 8.968, 12.081], [9.61, 7.601, 16.121], [4.735, 3.65, 11.741], [7.3, 5.925, 15.933], [2.658, 0.796, 16.121]]}, "run_times": ["melt and quench of 2 cells with the learned potential PET-MAD, 64 runs (160 atoms): 1,939 to 7,159 s each on 4 vCPUs (AMD EPYC, Intel Xeon).", "r²SCAN relaxation, 127 runs (160 atoms): 325 to 2,593 s each on 16 vCPUs (AMD EPYC, Intel Xeon).", "HSE06 single point, 4 runs (160 atoms): 514 to 801 s each on 16 vCPUs (AMD EPYC, Intel Xeon)."]}